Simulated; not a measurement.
{"formula": "BaSi2O5", "space_group": "Pnma", "property": "band gap", "method": {"name": "HSE06, without phonons or spin–orbit coupling, but for the values that name the coupling", "program": "dft"}, "notes": ["HSE06's band edges were sought on its k-mesh, at points where the ground state's bands lie at or near their edges, and where its own levels pointed to a narrower gap. So a place that symmetry doesn't fix is usually taken from those bands, and is only rough.", "Coordinates of k are in the reciprocal axes of the conventional cell.", "The remaining notes are on the crystal's structure and ground state.", "A crystal with this formula and space group has been made, but this one began from another, predicted structure, and needn't have the same arrangement of atoms."], "caution": "The crystal's structure or ground state is in some doubt; see the notes after the results.", "structure": {"cell": {"a": 5.115, "b": 7.469, "c": 13.249}, "sites": [["Ba", "4c", 0.1933, 0.25, 0.038], ["Si", "8d", 0.1892, 0.0391, 0.3019], ["O", "4c", 0.1532, 0.25, 0.2696], ["O", "8d", 0.1041, 0.0425, 0.7187], ["O", "8d", 0.2186, 0.5205, 0.9154]], "relaxed_in": "r²SCAN", "starting_structure": "a calculated one from the Alexandria database"}, "values": {"band_gap_eV": 6.58, "gap_type": "indirect", "valence_top_at": "near k = (0, 0.26, 0)", "conduction_bottom_at": "Γ", "least_direct_gap_eV": 6.63, "least_direct_gap_at": "Γ", "band_gap_with_spin_orbit_eV": 6.58}, "ground_state": {"method": "r²SCAN", "program": "dft", "energy_above_hull_meV_per_atom": 94, "band_gap_eV": 5.53, "magnetic_order": "none"}, "notes_on_the_results": {"notes": ["At their nearest, the two edges' k-points lie 0.22 Å⁻¹ apart.", "Spin–orbit coupling doesn't change the gap in r²SCAN on this structure, and so is taken not to change HSE06's.", "The remaining notes are on the crystal's structure and ground state.", "The crystal lies 94 meV per atom above another structure of this formula, a measured one (COD 9000082) in space group Pnma too but with its atoms arranged differently."], "on_the_method": {"known_error": "In our tests on 19 crystals other than halides to which it gave over 6 eV, HSE06 missed the measured gap, mostly an edge of absorption, by 0.65 eV on average, and was usually too narrow."}}, "run_times": {"this_property": ["HSE06 single point with band energies (32 atoms, 18 k-points, bands at 8 k-points): 44 s on 16 vCPUs (AMD EPYC).", "r²SCAN+SOC single point with band energies (32 atoms, 24 k-points, with a search for the band edges over many further k-points): 30 s on 16 vCPUs (AMD EPYC).", "Together these used 20 vCPU-minutes.", "Of these, the runs added for a study of the band edges with spin–orbit coupling (methods run: r²SCAN+SOC) used 8.0 vCPU-minutes.", "A calculation may also rest on runs that weren't added for it."]}}